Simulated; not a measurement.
{"formula": "Yb(OH)2Cl", "space_group": "Pnma", "property": "effective masses", "method": {"name": "r²SCAN+rVV10 without spin–orbit coupling or phonons, as the bare bands' conductivity masses, averaged over each edge's carriers at 300 K", "program": "The DFT code and BoltzTraP2 26.3.1", "known_error": "We have no test on magnets or on bands as narrow as its electrons', whose masses depend strongly on the functional, and whose real carriers often hop as small polarons."}, "notes": ["The layers lie in the bc plane.", "A carrier's mass is the harmonic mean over directions.", "The distance to the next band is the least at one k-point, among the states within 0.1 eV of the edge.", "Spin–orbit coupling on its heavy atoms can change the masses markedly.", "The moments are held in their order, which a real crystal may have lost at 300 K. Another order, even of nearly the same energy, can halve or double a heavy mass.", "Values are capped at 50 mₑ. A heavier mass is only rough, and the interpolation's noise can make it far too light.", "Coordinates of k are in the reciprocal axes of the conventional cell.", "The remaining notes are on the crystal's structure and ground state.", "r²SCAN binds trivalent Yb too weakly, by about 0.6 eV for each Yb atom beyond its usual error, and divalent YbCl₂ by 0.4, in our tests against measurement. It also puts Yb's filled 4f levels too high, which narrows the gap of a compound of divalent Yb or closes it.", "Beside the open 4f shell of trivalent Ce, Eu or Yb, the gap in r²SCAN+rVV10 usually opens at the 4f levels, and was 4 to 8 times too narrow in our tests on five oxides.", "r²SCAN+rVV10 can choose the wrong magnetic order, or give one to a crystal that really has none."], "caution": "Some of these results are doubtful; see the notes after them.", "structure": {"cell": {"a": 12.559, "b": 3.53, "c": 6.11}, "sites": [["Yb", "4c", 0.0546, 0.25, 0.2515], ["O", "4c", 0.0453, 0.25, 0.8678], ["O", "4c", 0.4185, 0.25, 1.0014], ["H", "4c", 0.1165, 0.25, 0.8063], ["H", "4c", 0.3453, 0.25, 0.0515], ["Cl", "4c", 0.2869, 0.25, 0.6054]], "relaxed_in": "r²SCAN+rVV10", "starting_structure": "a calculated one from the Materials Project"}, "values": {"electron_mass_mₑ": "over 50", "electron_masses_by_direction_mₑ": {"along b": "over 50", "along c": "over 50", "along a": "over 50"}, "electron_mass_within_layers_mₑ": "over 50", "electron_density_of_states_mass_mₑ": 29, "effective_density_of_conduction_states_at_300_K_per_cm3": 4e+21, "conduction_bottom_at": "zone-boundary point k = (0, 0.5, 0.5)", "distance_to_the_next_conduction_band_of_its_spin_eV": 0.0, "hole_mass_mₑ": 2.1, "hole_masses_by_direction_mₑ": {"along c": 1.0, "along a": 3.9, "along b": 5.2}, "hole_mass_within_layers_mₑ": 1.7, "hole_density_of_states_mass_mₑ": 2.9, "effective_density_of_valence_states_at_300_K_per_cm3": 1.2e+20, "valence_top_at": "Γ", "distance_to_the_next_valence_band_of_its_spin_eV": 0.0}, "ground_state": {"method": "r²SCAN+rVV10", "program": "dft", "energy_above_hull_meV_per_atom": 0, "magnetic_order": "antiferromagnetic"}, "notes_on_the_results": {"notes": ["Electrons, whose edge lies at the zone-boundary point k = (0, 0.5, 0.5): 86 mₑ along b, 210 along c and 260 along a, with a harmonic mean of 150. Within the layers the mass runs from 86 mₑ along b to 210 along c, with a harmonic mean of 120. Their density-of-states mass, with all bands and valleys, is 29.2 mₑ. At the edge's own wavevector, the next band of its spin lies 0.03 eV higher. Among the states within 0.1 eV of the edge, that vertical distance falls to zero.", "The gap of these bands, 0.69 eV, is well under HSE06's, 4.01, so their edges may be other states than the real ones, or have other shapes."]}, "run_times": {"this_property": ["r²SCAN+rVV10 single point with band energies, 5 runs (24 atoms, 162 k-points, spin-polarised): from 3.0 min (bands at 50 k-points) to 4.8 min (bands at 320 k-points) on 16 vCPUs (AMD EPYC), summing to 20 min.", "BoltzTraP2, band interpolation and Boltzmann transport (24 atoms, 24 bands, 304 irreducible k-points): 10 s on 4 vCPUs (AMD EPYC).", "Together these used 5.3 vCPU-hours."]}}